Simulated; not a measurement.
{"formula": "CoSb2O6", "space_group": "P4_2/mnm", "property": "sound speeds, the Debye temperature, and rough estimates of the thermal conductivity", "method": {"name": "Christoffel's equation for sound, starting from the crystal as relaxed in MS2", "program": "VASP 6.6.1", "in_general": "The elastic constants, from strained cells in the ground state's own method, give the speeds and the Debye temperature. Cahill's model gives the conductivity of a glass, and Slack's formula a rough one for the crystal, with no scattering calculated and the anharmonicity guessed from Poisson's ratio. In our test on 51 measured crystals, with r²SCAN's elastic constants, Slack's was typically off by a factor of 2.6, either way. The ground state's own program gives the stresses. Our own scripts fit the elastic constants to them, and apply the published formulas."}, "values": {"longitudinal_sound_speed_of_a_polycrystal_in_km/s": null, "shear_sound_speed_of_a_polycrystal_in_km/s": null, "Debye_mean_of_the_sound_speeds_in_km/s": null, "highest_sound_speed_in_any_direction_in_km/s": null, "lowest_sound_speed_in_any_direction_in_km/s": null, "acoustic_impedance_of_a_polycrystal_in_MRayl": null, "Debye_temperature_from_the_elastic_constants_in_K": null, "least_lattice_thermal_conductivity_at_300_K_by_Cahill's_model_in_W/(m_K)": null, "lattice_thermal_conductivity_at_300_K_by_Slack's_formula_in_W/(m_K)": null}, "structure": {"cell": {"a": 4.677, "c": 9.379}, "sites": [["Co", "2a", 0, 0, 0], ["Sb", "4e", 0, 0, 0.3325], ["O", "4f", 0.3083, 0.3083, 0], ["O", "8j", 0.3031, 0.3031, 0.3286]], "relaxed_in": "MS2", "starting_structure": "a measured one from the Crystallography Open Database"}, "notes_on_the_results": {"notes": ["Sound, from the elastic constants by VASP's MS2: not settled, since a strained cell's calculation failed."]}, "run_times": {"this_calculation": ["The learned potential PET-OMat, finite-difference Hessian to precondition DFT's relaxation (36 atoms): 23 s on 4 vCPUs (AMD EPYC).", "VASP, MS2 relaxation in a fixed cell for the elastic constants, unfinished (36 atoms, 432 k-points, spin-polarised): 10 h on 32 vCPUs (AMD EPYC).", "Together these used 320 vCPU-hours."]}}